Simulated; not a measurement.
{"step": "Ru(EtCp)(dmpd)* → Ru(cyclo[C(CHCH3)CHCHCHCH])(dmpd)* + H*", "covered_by": "(EtCp)*, 1 in the cell, or 0.6 a nm²", "abbreviations": {"dmpd": "2,4-dimethylpentadienyl, C7H11", "EtCp": "ethylcyclopentadienyl, C7H9"}, "face": "Ru(0001)", "about": "Part of a network of reactions for the thermal atomic layer deposition of Ru on itself. The slab was cut from the crystal at rev-vdW-DF2's lattice (a = 2.711, c = 4.276 Å), and is 6.4 Å thick, with its lowest 50% of atoms held. In rev-vdW-DF2's tests of this slab with Cl, CO and an adatom, a finer k-mesh than the energies' moved an energy of adsorption by up to 0.01 eV (0.5%), a wider cell (where the site was the same) by 0.01 eV (0.6%), and more held layers by 0.07 eV (3.3%), where the percentages are of those energies' mean size.", "method": "Plane-wave PAW DFT in our DFT code. rev-vdW-DF2 made the structures and vibrations, from starts that learned potentials proposed, and r²SCAN+rVV10, optB88-vdW and RPBE are single points on those structures. optB88-vdW is close kin to rev-vdW-DF2, so their agreement shows little. RPBE has no dispersion, so it binds large fragments too weakly, to the slab and to each other. A star marks what is adsorbed. Energies are electronic, with no zero-point energy unless they say so. PET-MAD ran with D3 dispersion. The slab is Ru100, with its lowest 50 atoms held, in a cell of 1.59 nm² by 27.5 Å, with a dipole correction. Its k-mesh is 2×2 shifted for structures and 3×3 shifted for energies, which are extrapolated from a Gaussian smearing of 0.2 eV. Each energy had a search for lower electronic states. rev-vdW-DF2's also tested for a magnet, and the other methods have spin only where it found one. In a bond or a structure the slab's atoms are marked (s) and the layer's (l), and z is from the slab's highest atom under the layer alone. Atoms count as bonded within 1.22 times the sum of their covalent radii plus 0.1 Å, and hollows of different stacking aren't told apart. Wavenumbers are with the slab held still, so by the reduced mass the stretch of a bond to one of its atoms is too low, by up to about half where that atom is much the lighter. The layer is held still too, so the stretch of a heavy atom's bond to one of its light atoms can be several times too low. The layer's copies are spectators, and whatever the equation names is added to them. Every structure has that same count, which stay whole on the slab but are arranged anew, and its energy is taken against the layer alone, as its own search arranged it, which needn't be the lowest way. What is added can squeeze the spectators into the rest of a small cell, which can cost more than on a wide face at this coverage. Only a metal atom that is added, bare or in a complex, may bond to spectators, and not if one of its ligands is their like. Any other bond to one counts as another species, and so as another step. Whether such a layer would form, or last at a process's temperature, isn't tested here. Each reactant and product is at its lowest found, in a cell of its own with the whole layer. But Ru(EtCp)(dmpd)* was sought by landing the free molecule, so a lower form may lie behind a barrier. A path may pass through such a form, and the values still count from the given one.", "the_layer_alone_in_rev-vdW-DF2": {"copies_by_their_bonds": {"C to 1 Ru (×5); H to 1 Ru": 1}}, "search": "The learned potential PET-MAD began 18 scans and 40 guesses with the bonds half made, tried tops in 64 further arrangements of the spectators, and refined the lowest. DFT tried 3 of its lowest paths, and a lower one may exist. Moves between sites, of the spectators too, are taken to be faster than the step.", "known_errors": ["Against 15 barriers of small molecules on Ru, Rh, Ir and NiAl, derived from measurements (three are those of functionals that match molecular beams, one of them RPBE), the mean absolute error was 0.41 eV (46% of the mean size) in rev-vdW-DF2, 0.50 (55%) in r²SCAN+rVV10, 0.35 (39%) in optB88-vdW and 0.16 (18%) in RPBE. On average rev-vdW-DF2 put the 7 from the gas 0.56 eV (77%) too low, the 5 splittings on the surface 0.29 eV (31%) too low and the 3 recombinations 0.28 eV (22%) too high. In rev-vdW-DF2, 29 differences between them of over 0.2 eV (0.87 on average) were 58% off, and 86% had the right sign. So rev-vdW-DF2 missed our pass mark (0.2 eV and 25%, with differences under 50% off and 85% right in sign). RPBE met it. Trends between faces are barely tested. No measured case had a halogen, a precursor or a large ligand, or was on Mo or a silicide.", "In all 26 whole reactions that were checked against tabulated enthalpies (of metal halides, carbonyls and RuO₄), all four methods put the way from the gaseous precursor to the film too far uphill, by a mean 1.6 to 1.9 eV a molecule (47% to 57% of the mean size). Their spread doesn't show this error, and how it's shared among the steps is unknown.", "That check is of clean faces. Among spectators only two values were checked, water's binding among O on Ru and CO's barrier to burning among O on Rh (with 0.44 of a layer, against the measured 0.5), and the mean absolute error was 0.18 eV (20% of the mean size) in rev-vdW-DF2, 0.33 (37%) in r²SCAN+rVV10, 0.18 (21%) in optB88-vdW and 0.27 (30%) in RPBE. These are too few for a pass.", "A lower arrangement may exist. A fragment that is no step's reactant has seldom had such a start.", "Of 161 random states and tops on covered faces, a search twice as long from another seed found one lower by over 0.1 eV for 29 (18%), by 1.12 eV at most, and only a higher one for 25. It found one for 1 of the 2 that had none.", "In 14 random cases with no spin in the narrower cells, VASP's r²SCAN+rVV10 gave the saddles' heights over their two ends within 0.008 eV of this program's on average (1.0% of their mean size), and 0.04 eV at worst."], "outcome": "The top is a saddle that was converged on DFT's forces, with a negative curvature along its mode. DFT relaxations from its two sides gave the structures before and after it. Those could stop at 0.05 eV/Å, so either may be a shelf and no true minimum.", "top_above_the_reactants_eV": {"covered": {"rev-vdW-DF2": 0.38, "r²SCAN+rVV10": 0.32, "optB88-vdW": 0.52, "RPBE": 0.9, "range": "0.58 eV, 109% of their mean size (0.20 eV without RPBE)"}, "clean": {"rev-vdW-DF2": 0.31, "r²SCAN+rVV10": 0.33, "optB88-vdW": 0.43, "RPBE": 0.55}}, "top_above_the_free_molecule_eV": {"covered": {"rev-vdW-DF2": -0.88, "r²SCAN+rVV10": -1.25, "optB88-vdW": -0.82, "RPBE": 1.54, "range": "2.79 eV, 249% of their mean size (0.43 eV without RPBE)", "signs": "differ, but only by RPBE's"}, "clean": {"rev-vdW-DF2": -1.19, "r²SCAN+rVV10": -1.6, "optB88-vdW": -1.06, "RPBE": 1.18}}, "rise_of_the_top_from_the_clean_face_eV": {"rev-vdW-DF2": 0.3, "r²SCAN+rVV10": 0.35, "optB88-vdW": 0.24, "RPBE": 0.37, "range": "0.13 eV, 41% of their mean size (0.11 eV without RPBE)", "signs": "agree"}, "rates": {"about": "By transition-state theory, at kT/h over the highest in free energy of the top and the two sides, with no tunnelling, diffusion or count of equivalent paths. Where two fragments meet, a constant is per site, and is to be multiplied by both coverages. The adsorbate's atoms vibrate harmonically on a rigid slab, with imaginary modes and those under 50 cm⁻¹ raised to that, which understates the entropy of what is loosely bound. They leave out the layer's own vibrations and the entropy of its arrangements. The products apart have no energy here, so no rise to them is counted.", "°C": [200, 300, 400], "forward": {"rev-vdW-DF2_zero_point_change_to_the_top_eV": -0.15, "rev-vdW-DF2_prefactor_over_the_top_at_300_°C_per_s": "5.7e+12", "log10_rate_constant_per_s": {"rev-vdW-DF2": [10.2, 10.7, 11.1], "r²SCAN+rVV10": [10.9, 11.3, 11.6], "optB88-vdW": [8.8, 9.5, 10.1], "RPBE": [4.7, 6.2, 7.3], "range": [6.2, 5.1, 4.3], "range_without_RPBE": [2.1, 1.8, 1.5]}}, "from_the_gas": {"about": "Of an ideal gas that is trapped at every collision, and then either leaves or takes this step, on 15 sites a nm². It assumes a free way to where the path begins, which may be a ready hole in the layer, so the real chance may be orders of magnitude lower.", "collisions_per_site_and_s_at_10_Pa": [4700.0, 4300.0, 4000.0], "log10_chance_per_collision_if_the_way_in_is_free": {"rev-vdW-DF2": [0.0, 0.0, 0.0], "r²SCAN+rVV10": [0.0, 0.0, 0.0], "optB88-vdW": [0.0, 0.0, 0.0], "RPBE": [-20.0, -17.3, -15.4], "range": [20.0, 17.3, 15.4], "range_without_RPBE": [0.0, 0.0, 0.0]}}}, "in_rev-vdW-DF2": {"apart": {"Ru(EtCp)(dmpd)*": "C to 1 Ru (×2); C to 2 Ru; H to 1 Ru"}, "along_the_path": {"before": {"eV_against_the_top_on_the_structures_mesh": -0.25, "parting_C24–H26_Å": 1.13, "bonded": "C to 1 Ru (×4)"}, "top": {"eV_against_the_top_on_the_structures_mesh": 0.0, "parting_C24–H26_Å": 1.42, "bonded": "C to 1 Ru (×5); H to 1 Ru"}, "after": {"eV_against_the_top_on_the_structures_mesh": -0.69, "parting_C24–H26_Å": 2.39, "bonded": "C to 1 Ru (×5); H to 3 Ru"}}, "at_the_top": {"bonds_to_the_slab_Å": {"C24–Ru(s)": [2.36], "H26–Ru(s)": [1.69], "C28–Ru(s)": [2.27], "C30–Ru(s)": [2.48], "C32–Ru(s)": [2.48], "C34–Ru(s)": [2.31]}, "own_bonds_Å": {"Ru1–C2": 2.13, "Ru1–C5": 2.16, "C2–C5": 1.44, "C5–C6": 1.51, "Ru1–C10": 2.19, "C5–C10": 1.43, "Ru1–C12": 2.15, "C10–C12": 1.44, "Ru1–C13": 2.15, "C12–C13": 1.43, "C12–C16": 1.51, "C20–C24": 1.52, "Ru1–C27": 2.38, "C24–C27": 1.47, "Ru1–C28": 2.34, "C27–C28": 1.47, "Ru1–C30": 2.22, "C28–C30": 1.47, "Ru1–C32": 2.2, "C30–C32": 1.46, "Ru1–C34": 2.24, "C27–C34": 1.47, "C32–C34": 1.48}, "bader_charge_e": -0.15, "bader_charges_e": {"Ru1": 0.68, "C2": -0.11, "C5": -0.07, "C6": 0.03, "C10": -0.1, "C12": -0.07, "C13": -0.11, "C16": 0.03, "C20": 0.02, "C24": -0.06, "C27": -0.1, "C28": -0.19, "C30": -0.18, "C32": -0.2, "C34": -0.22}, "work_function_eV": {"the_layer_alone": 4.48, "with_it": 3.62}, "wavenumbers_cm-1": "791i 33 35 40 64 71 82 89 138 141 148 170 181 204 213 225 231 251 276 299 333 361 376 409 414 420 426 436 450 467 506 529 541 581 595 607 692 704 725 741 776 795 811 845 849 850 908 921 934 944 949 963 967 980 993 999 1013 1017 1019 1028 1044 1108 1135 1175 1180 1234 1265 1269 1275 1321 1341 1347 1354 1360 1367 1369 1417 1419 1422 1431 1432 1443 1448 1467 1477 1825 2888 2926 2932 2950 2963 2986 2987 2995 3002 3003 3012 3013 3037 3080 3090 3092 3097 3101 3127", "to_the_nearest_spectators_Å": ["H31–H(l) 2.23"], "structure_Å": "Ru1 0.00 0.00 4.09; C2 -0.61 -1.55 5.43; H3 0.20 -1.94 6.05; H4 -1.23 -2.35 5.01; C5 -1.31 -0.34 5.78; C6 -2.81 -0.29 5.75; H7 -3.22 -0.61 6.72; H8 -3.21 -0.98 4.99; H9 -3.19 0.72 5.53; C10 -0.59 0.87 6.02; H11 -1.20 1.77 6.16; C12 0.81 1.10 5.75; C13 1.68 0.01 5.43; H14 1.73 -0.89 6.04; H15 2.65 0.29 5.01; C16 1.29 2.52 5.66; H17 1.71 2.85 6.63; H18 0.48 3.22 5.39; H19 2.09 2.62 4.92; C20 -2.31 2.84 3.12; H21 -1.61 3.52 2.59; H22 -3.28 3.36 3.18; H23 -1.92 2.68 4.14; C24 -2.44 1.52 2.38; H25 -3.18 0.85 2.86; H26 -3.43 1.93 1.44; C27 -1.18 0.78 2.18; C28 0.17 1.34 2.18; H29 0.42 2.36 2.49; C30 1.14 0.23 2.20; H31 2.20 0.35 2.39; C32 0.40 -1.03 2.19; H33 0.80 -2.03 2.35; C34 -1.04 -0.68 2.23; H35 -1.84 -1.38 2.46; Ru(s) -2.59 1.56 0.02; Ru(s) 0.15 1.59 -0.07; Ru(s) 1.46 -0.80 -0.04; Ru(s) -1.25 -0.83 -0.06; H(l) 4.42 0.40 2.58"}}, "notes": ["In RPBE the reactant lies above the free molecule at this structure, so barriers and rates from that state mean little there."], "doubts": ["The barrier to getting through the layer from the gas has no estimate here, and may be what limits this step."], "run_times": ["a search for a fragment's layers with the learned potential PET-MAD (244 atoms): 4,527 s on 16 vCPUs (AMD EPYC).", "anneals by molecular dynamics, and relaxations with a learned potential, and not DFT (116 atoms): 98 s on one shared H100.", "relaxations with a learned potential, and not DFT (116 atoms): 2 s on one shared H100.", "rev-vdW-DF2 relaxation of a slab in our DFT code, 5 runs (116 atoms): 309 to 689 s each on 16 vCPUs (AMD EPYC).", "rev-vdW-DF2 single point on a slab in our DFT code, with a search for lower electronic states, 3 runs (116 to 151 atoms): 76 to 882 s each on 16 vCPUs (AMD EPYC).", "a search for a fragment's poses with the learned potential PET-MAD (135 atoms): 786 s on 16 vCPUs (AMD EPYC).", "a search for a step's saddles with the learned potential PET-MAD, 2 runs (135 to 151 atoms): 1,796 to 3,226 s each on 16 vCPUs (AMD EPYC, Intel Xeon).", "a search for a fragment's poses among spectators with the learned potential PET-MAD (151 atoms): 593 s on 16 vCPUs (AMD EPYC).", "rev-vdW-DF2 search for a saddle and its ends in our DFT code, with the learned potential PET-MAD choosing the steps (151 atoms): 4,311 s on 16 vCPUs (Intel Xeon).", "r²SCAN+rVV10 single point on a slab in our DFT code, with a search for lower electronic states, 2 runs (116 to 151 atoms): 404 to 1,754 s each on 16 vCPUs (AMD EPYC, Intel Xeon).", "optB88-vdW single point on a slab in our DFT code, with a search for lower electronic states, 2 runs (116 to 151 atoms): 115 to 155 s each on 16 vCPUs (AMD EPYC).", "RPBE single point on a slab in our DFT code, with a search for lower electronic states, 2 runs (116 to 151 atoms): 81 to 122 s each on 16 vCPUs (AMD EPYC).", "rev-vdW-DF2 force constants of an adsorbate by finite differences in our DFT code, 6 runs (151 atoms): 1,358 to 4,310 s each on 16 vCPUs (AMD EPYC, Intel Xeon)."]}